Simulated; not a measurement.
{"formula": "SrB2S4", "space_group": "R-3", "property": "Seebeck coefficient against doping and temperature", "of": {"carriers": "electrons"}, "method": {"name": "Boltzmann equation at a constant relaxation time, on r²SCAN's bands with spin–orbit coupling", "program": "The DFT code and BoltzTraP2 26.3.1", "known_error": "In our only tests with gaps over 1 eV in r²SCAN, on three oxides and TiCoSb, whose gaps reach 2.2 eV, it fell short of all 14 measured coefficients, typically by a third."}, "notes": ["BoltzTraP2 interpolated the bands from 145 k-points that symmetry leaves distinct, and misses further points near the edges by about 3 meV.", "Each mass is that of one parabolic band with as many electrons and the same conductivity or Seebeck coefficient.", "The values without an axis are for grains of all orientations side by side.", "While one sign of carrier conducts, the coefficient depends on how the relaxation time changes with energy, and not on its length. The second set of values has scattering in proportion to the density of states, which in doped crystals missed measurements by more, nearly always falling short, and sometimes had the wrong sign.", "The highest power factor is sought among the dopings of 10¹⁷ to 10²¹ per cm³ that give the coefficient the carriers' own sign, and leave the Fermi level within 0.5 eV of the gap.", "Doping only moves the Fermi level in the static crystal's bands, which is crude at 10²¹ per cm³. Phonon drag and polarons are left out, and whether the crystal can be so doped or so heated isn't calculated.", "The remaining notes are on the crystal's structure and ground state.", "A real form can lie above another if it is made at high pressure or temperature. DFT can also misrank two forms, as r²SCAN puts rutile above anatase, and hcp Co above bcc.", "The gap in r²SCAN is typically 20 to 30% too narrow, by our tests."], "structure": {"cell": {"a": 8.687, "c": 21.778}, "sites": [["Sr", "3a", 0, 0, 0], ["Sr", "6c", 0, 0, 0.1937], ["B", "18f", 0.0333, 0.2159, 0.5816], ["S", "18f", 0.0353, 0.2305, 0.4146], ["S", "18f", 0.0437, 0.28, 0.9072]], "relaxed_in": "r²SCAN", "starting_structure": "a measured one from the Crystallography Open Database"}, "values": {"net_doping_per_cm3": [1e+18, 1e+19, 1e+20, 1e+21], "seebeck_coefficient_microvolt_per_K": {"300 K": [-677, -479, -283, -104], "600 K": [-745, -546, -348, -153], "900 K": [-774, -575, -377, -177]}, "seebeck_coefficient_with_scattering_by_density_of_states_microvolt_per_K": {"300 K": [-626, -428, -234, -77], "600 K": [-716, -518, -321, -137], "900 K": [-761, -563, -365, -173]}, "seebeck_coefficient_by_axis_microvolt_per_K": {"a": {"300 K": [-676, -478, -282, -102], "600 K": [-742, -544, -346, -151], "900 K": [-773, -574, -376, -177]}, "c": {"300 K": [-680, -482, -286, -108], "600 K": [-748, -550, -352, -157], "900 K": [-775, -576, -378, -178]}}, "conductivity_over_relaxation_time_1e18_per_ohm_m_s": {"300 K": [0.017, 0.17, 1.6, 13], "600 K": [0.012, 0.12, 1.2, 10], "900 K": [0.0094, 0.094, 0.93, 8.3]}, "conductivity_over_relaxation_time_by_axis_1e18_per_ohm_m_s": {"a": {"300 K": [0.016, 0.16, 1.6, 13], "600 K": [0.012, 0.11, 1.1, 9.8], "900 K": [0.009, 0.09, 0.89, 8.0]}, "c": {"300 K": [0.017, 0.17, 1.7, 14], "600 K": [0.013, 0.13, 1.2, 11], "900 K": [0.01, 0.1, 0.99, 9.0]}}, "fermi_level_above_the_conduction_band_bottom_eV": {"300 K": [-0.15, -0.09, -0.02, 0.06], "600 K": [-0.35, -0.23, -0.11, 0.03], "900 K": [-0.57, -0.39, -0.21, -0.01]}, "conductivity_mass_in_electron_masses": {"300 K": [1.7, 1.7, 1.7, 2.2], "600 K": [2.4, 2.4, 2.4, 2.8], "900 K": [3.0, 3.0, 3.0, 3.4]}, "seebeck_mass_in_electron_masses": {"300 K": [4.2, 4.2, 4.1, 3.8], "600 K": [3.5, 3.5, 3.5, 3.1], "900 K": [2.9, 2.9, 2.9, 2.6]}, "highest_power_factor_over_relaxation_time_1e10_W_per_m_K2_s": {"300 K": 17, "600 K": 25, "900 K": 26}, "doping_at_that_power_factor_per_cm3": {"300 K": 4e+20, "600 K": 7e+20, "900 K": 8e+20}, "seebeck_coefficient_at_that_power_factor_microvolt_per_K": {"300 K": -172, "600 K": -188, "900 K": -194}, "gap_of_these_bands_eV": 3.31}, "ground_state": {"method": "r²SCAN", "program": "dft", "energy_above_hull_meV_per_atom": 13, "magnetic_order": "none"}, "notes_on_the_results": {"notes": ["The bands have a gap of 3.31 eV, against a gap of 3.32 eV without spin–orbit coupling.", "Within 0.3 eV of their bottom, the conduction bands have minima at the zone-boundary point k = (0, 0.5, 1) (3 valleys), at Γ (one valley, 0.09 eV higher) and at a point near k = (0.17, 0.42, 0.8) (6 valleys, 0.12 eV higher). Here k is in the reciprocal axes of the conventional cell. Valleys with a barrier of under 15 meV between them count as one.", "The remaining notes are on the crystal's structure and ground state.", "The crystal lies 13 meV per atom above another structure of this formula, a measured one (COD 4027828) in space group P2_1/c."]}, "run_times": {"this_property": ["r²SCAN+SOC single point with band energies, 3 runs (21 atoms, 3×3×3 k-mesh): from 31 s (bands at 18 k-points) to 2.2 min (bands at 131 k-points) on 16 vCPUs (Intel Xeon), summing to 3.5 min.", "BoltzTraP2, band interpolation and Boltzmann transport (21 atoms, 16 bands, 145 irreducible k-points): 7 s on 4 vCPUs (AMD EPYC).", "BoltzTraP2, band interpolation and search for valleys (21 atoms, 16 bands, 145 irreducible k-points): 3 s on 4 vCPUs (AMD EPYC).", "Together these used 57 vCPU-minutes."]}}